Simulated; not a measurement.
{"formula": "Na4RaBr6", "space_group": "Cmcm", "property": "relaxed structure and formation energy", "method": {"name": "r²SCAN+rVV10", "program": "dft", "known_error": "On compounds with a large volume per atom in our tests, it missed measured formation enthalpies by 0.06 eV per atom and volumes by 1.7% on average."}, "notes": ["A learned potential took the relaxation's first steps, and DFT finished it. No distortion of lower symmetry was looked for, except any that an order of spins or orbitals brings, so the crystal may be unstable against one.", "The values with spin–orbit coupling rest on a further run, with no atom moved. All the others leave it out.", "The hull is built from a list of measured and predicted phases of these elements, in the same method. Most of those were relaxed by a learned potential and then loosely by DFT, which in a few left the potential's cell as it was.", "A label such as Na1 counts that element's sites, in the structure's order.", "The formation energy is relative to bcc Na, bcc Ra and solid Br₂.", "Our list of phases has no other structure of this formula, so none was compared.", "Nearly all the compounds of Ra from which the hull is built are copies of like elements' compounds, so a missing competing phase is likelier than usual.", "Radium has no stable isotope, so this crystal is radioactive.", "The gap of a halide in r²SCAN+rVV10 is typically 25 to 35% too narrow, by our tests.", "With spin–orbit coupling a gap in r²SCAN+rVV10 is usually too narrow, so it needn't be nearer the real one than the gap without."], "structure": {"cell": {"a": 4.379, "b": 13.678, "c": 21.245}, "sites": [["Na", "8f", 0, 0.0942, 0.1221], ["Na", "8f", 0, 0.3612, 0.0378], ["Ra", "4c", 0, 0.8388, 0.25], ["Br", "4a", 0, 0, 0], ["Br", "4c", 0, 0.1602, 0.25], ["Br", "8f", 0, 0.2684, 0.5878], ["Br", "8f", 0, 0.4555, 0.1581]], "relaxed_in": "r²SCAN+rVV10", "before_relaxation": {"source": "a guess, made by putting other elements into another crystal's structure, with its cell estimated from like compounds, by learned potentials and a fit to DFT's volumes", "space_group": "Cmcm", "cell": {"a": 4.368, "b": 13.976, "c": 21.344}, "sites": [["Na", "8f", 0, 0.0957, 0.1211], ["Na", "8f", 0, 0.361, 0.0382], ["Ra", "4c", 0, 0.8405, 0.25], ["Br", "4a", 0, 0, 0], ["Br", "4c", 0, 0.1626, 0.25], ["Br", "8f", 0, 0.2679, 0.5874], ["Br", "8f", 0, 0.4581, 0.1583]]}}, "values": {"formation_energy_eV_per_atom": -1.968, "energy_above_hull_meV_per_atom": 26, "cohesive_energy_eV_per_atom": 3.34, "band_gap_eV": 4.84, "gap_is_direct": true, "least_direct_gap_eV": 4.84, "density_g_per_cm3": 4.16, "volume_Å3_per_atom": 28.92, "magnetic_order": "none", "formation_energy_with_spin_orbit_eV_per_atom": -1.965, "band_gap_with_spin_orbit_eV": 4.68, "least_direct_gap_with_spin_orbit_eV": 4.68, "dimensions_of_bonding": 3, "is_polar": false, "nearest_neighbours_Å": {"Na–Br": 2.86, "Ra–Br": 3.28}, "neighbours": {"Na1 and Na2": "6 Br at 2.86 to 3.01 Å [NaBr₆ octahedron, angles 86 to 95°]", "Ra": "8 Br (2 at 3.28, 4 at 3.34 and 2 at 3.75 Å) [1 more Br at 4.40 Å]", "Br1": "6 Na (2 at 2.90 and 4 at 3.01 Å)", "Br2": "2 Na at 2.86 Å (143° apart) and 2 Ra at 3.28 Å", "Br3": "5 Na (1 at 2.95, 2 at 2.98 and 2 at 3.01 Å) and 1 Ra at 3.75 Å", "Br4": "3 Na (1 at 2.86 and 2 at 3.00 Å) and 2 Ra at 3.34 Å"}, "lowest_mixture_of_other_formulas": [{"formula": "NaBr", "space_group": "Fm-3m", "share_of_atoms": 0.727, "formation_energy_eV_per_atom": -1.8, "structure_is_from": "the Materials Project"}, {"formula": "RaBr2", "space_group": "Pnma", "share_of_atoms": 0.273, "formation_energy_eV_per_atom": -2.511, "structure_is_by_analogy": true}], "energy_above_that_mixture_meV_per_atom": 26}, "notes_on_the_results": {"notes": ["Through its 6 Br, Na1 shares edges with 7 Na and 3 Ra, and corners with 4 Na (Na–Br–Na 143 to 180°) and 2 Ra. Through its 6 Br, Na2 shares edges with 10 Na and 2 Ra, and corners with 4 Na (Na–Br–Na 173 to 180°) and 1 Ra. Through its 8 Br, Ra shares faces with 2 Ra, edges with 10 Na, and corners with 6 Na.", "The relaxed crystal is itself among the listed phases, one built by analogy with a form of Na₄BaBr₆.", "No moments survive from a start with parallel spins.", "The band gap is direct, at Γ."]}, "run_times": {"relaxation_and_ground_state": ["The learned potential PET-MAD, first guess at the structure, which DFT may not use (22 atoms): 8 s on 4 vCPUs (AMD EPYC).", "r²SCAN+rVV10 single point, 2 runs (22 atoms): 40 s (96 k-points) and 45 s (20 k-points, spin-polarised) on 16 vCPUs (Intel Xeon).", "r²SCAN+rVV10 single point (22 atoms, 15 k-points): 57 s on 4 vCPUs (Intel Xeon).", "r²SCAN+rVV10 relaxation (22 atoms, 20 k-points, 7 steps): 73 s on 16 vCPUs (Intel Xeon).", "r²SCAN+rVV10 single point with band energies, 2 runs (22 atoms, 24 k-points): 10 s (bands at 9 k-points) and 41 s (bands at 43 k-points) on 16 vCPUs.", "r²SCAN+rVV10+SOC single point with band energies, 2 runs (22 atoms, 15 k-points): 3.8 min (bands at 10 k-points) and 27 min (with a search for the band edges over many further k-points) on 16 vCPUs (Intel Xeon).", "Together these used 9.1 vCPU-hours."]}}